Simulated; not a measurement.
{"formula": "K2MgI2Br2", "space_group": "C2/m", "property": "orbital make-up of the electronic states", "method": {"name": "r²SCAN+rVV10, with Löwdin's projections of the states", "program": "our DFT code", "known_error": "In our tests on 61 crystals, our DFT code and VASP agreed within 0.05 eV on a centre and 1 point on a share nine times in ten, but another choice of orbitals often changes a share by 10 to 60% of itself, and typically moves a centre by 0.1 eV, or by 0.3 for an early metal's d and 0.7 for a metal's p."}, "notes": ["Our DFT code projects the states on free atoms' orbitals, made orthogonal by Löwdin's method, and our own script averages over energy, so counts and shares are approximate.", "A shell's centre is the mean energy of the middle 80% of its filled states, over all its element's atoms, and its marks are the means around their 10% and 90% points. Its count includes its share of the bonds, so a formally empty shell has one too.", "Energies are from the valence-band top, and states are counted down to −17 eV. A shell may have gaps between its marks, so its centre is a mean and needn't be a level. Weight in a distant band can pull a mark far out, and the centre too.", "The shares of the highest filled and the lowest empty state are means over any states that are degenerate with them. Those within 0.3 eV can differ, since a flatter band nearby can outweigh that state.", "These states are calculated without spin–orbit coupling, which would split Br 4p and I 5p.", "The remaining notes are on the crystal's structure and ground state.", "The gap of a halide in r²SCAN+rVV10 is typically 25 to 35% too narrow, by our tests.", "With spin–orbit coupling a gap in r²SCAN+rVV10 is usually too narrow, so it needn't be nearer the real one than the gap without."], "caution": "Some of these results are doubtful; see the notes after them.", "values": {"filled_shells": {"K 3p": {"electrons_per_atom": 6.0, "centre_eV": -12.47, "lower_mark_eV": -12.6, "upper_mark_eV": -12.4}, "I 5p": {"electrons_per_atom": 5.7, "centre_eV": -1.12, "lower_mark_eV": -2.6, "upper_mark_eV": -0.2}, "Br 4p": {"electrons_per_atom": 5.8, "centre_eV": -1.36, "lower_mark_eV": -2.5, "upper_mark_eV": -0.4}}, "shares_within_0.3_eV_of_the_valence_band_top_percent": {"I 5p": 68, "Br 4p": 30, "the rest": 1}, "shares_within_0.3_eV_of_the_conduction_band_bottom_percent": {"I 5p": 3, "Br 4p": 3, "the rest": 94}, "shares_of_the_highest_filled_state_percent": {"I 5p": 84, "Br 4p": 15, "the rest": 1}, "shares_of_the_lowest_empty_state_percent": {"Br 4p": 2, "I 5p": 1, "the rest": 97}}, "structure": {"cell": {"a": 16.064, "b": 4.371, "c": 8.085, "beta": 119.98}, "sites": [["K", "4i", 0.1537, 0, 0.6143], ["Mg", "2a", 0, 0, 0], ["I", "4i", 0.4739, 0, 0.2281], ["Br", "4i", 0.1814, 0, 0.2362]], "relaxed_in": "r²SCAN+rVV10", "starting_structure": "a calculated one from the Alexandria database"}, "ground_state": {"method": "r²SCAN+rVV10", "program": "our DFT code", "energy_above_hull_meV_per_atom": 65, "magnetic_order": "none"}, "notes_on_the_results": {"notes": ["The highest energy at which K 3p holds most of the states is −12.32 eV, and the next band begins 0.85 eV above that.", "The rest of the states lies in shells that aren't named, such as most elements' outer s, or in no orbital, as between the atoms. At the conduction-band bottom it is so large that the named shells are a poor description. Most metals' empty p shells aren't projected on, so their neighbours' counts and shares take in part of that weight."]}, "run_times": {"this_property": ["Our DFT code, r²SCAN+rVV10 single point with density of states (7 atoms, 144 k-points, 1,352-point k-mesh for the density of states): 15 s on 16 vCPUs (AMD EPYC)."]}}